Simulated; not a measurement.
{"formula": "LaZrAs", "space_group": "I4/mmm", "property": "altermagnetism and spin splitting", "method": {"name": "r²SCAN", "program": "dft", "known_error": "Its classing of a given order agreed with a second analysis for all 137 antiferromagnets in our tests, so it is as sure as the calculated order and structure."}, "notes": ["These values belong to the calculated collinear order, which may well not be the real one, and another order would have others.", "The remaining notes are on the crystal's structure and ground state.", "r²SCAN can give a metal moments that are too large, or that the real one lacks, and can choose the wrong order."], "caution": "The crystal's structure or ground state is in some doubt; see the notes after the results.", "values": {"is_altermagnet": false, "largest_spin_moment_within_a_sphere_μB": 0.22}, "structure": {"cell": {"a": 4.192, "c": 17.039}, "sites": [["La", "4e", 0, 0, 0.1771], ["Zr", "4c", 0, 0.5, 0], ["As", "4e", 0, 0, 0.3817]], "relaxed_in": "r²SCAN", "starting_structure": "a calculated one from the Alexandria database"}, "ground_state": {"method": "r²SCAN", "program": "dft", "energy_above_hull_meV_per_atom": 93, "magnetic_order": "antiferromagnetic", "kind_of_order_is_decided_in_this_method": false}, "notes_on_the_results": {"notes": ["In the calculated order, spins are parallel out to 5.93 Å, and opposed in all of the La–La pairs at 6.04 Å and in none at 7.08 Å. The real crystal's pattern can be another.", "It isn't an altermagnet, since a translation takes one spin's atoms to the other's, which makes the two spins' bands the same at every k-point. None of the orders that were searched is one.", "The remaining notes are on the crystal's structure and ground state.", "The magnetic order is undecided, since the lowest states are too close to rank with confidence."]}}